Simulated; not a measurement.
{"formula": "Cu2CdSnTeSe3", "space_group": "Cm", "property": "lattice thermal conductivity", "of": {"temperature_K": 600}, "method": {"name": "the phonons' Boltzmann equation with three-phonon, four-phonon and isotope scattering but none by electrons, and wave-like tunnelling between branches, on forces from r²SCAN+rVV10", "program": "The DFT code, phono3py 4.13 and FourPhonon 1.3, with our own scripts for the force constants", "known_error": "In our tests near 300 K, some in PBEsol, crystals that were too anharmonic for this method or had imaginary modes came out at 0.3 to 4 times the measured value."}, "notes": ["Te and Se are ordered here on sites with like surroundings, over which a real sample may mix them at random. The conductivity is the ordered model's. Scattering by disorder is left out, so the disordered alloy's may be several times lower, above all where it mixes unlike masses.", "An element's sites are numbered in the order in which the structure lists them.", "The supercells' electrons are smeared by 0.2 eV, which weakens any anomaly that comes from the Fermi surface.", "Wavevectors q are in the reciprocal axes of the conventional cell.", "The values leave out spin–orbit coupling.", "The remaining notes are on the crystal's structure and ground state.", "r²SCAN+rVV10 puts Cu's and Ag's filled d levels too high, so such a compound's gap is typically 0.6 to 1.1 eV too narrow, and can close."], "caution": "Some of these results are doubtful; see the notes after them.", "values": {"conductivity_W_per_m_K": null}, "structure": {"cell": {"a": 8.385, "b": 8.365, "c": 7.141, "beta": 125.45}, "sites": [["Cu", "4b", 0, 0.237, 0], ["Cd", "2a", 0.4948, 0, 0.4763], ["Sn", "2a", 0.98, 0, 0.4839], ["Te", "2a", 0.383, 0, 0.777], ["Se", "2a", 0.8825, 0, 0.7668], ["Se", "4b", 0.352, 0.257, 0.2074]], "relaxed_in": "r²SCAN+rVV10", "starting_structure": "a calculated one from the Open Quantum Materials Database"}, "ground_state": {"method": "r²SCAN+rVV10", "program": "dft", "energy_above_hull_meV_per_atom": 21, "magnetic_order": "none"}, "notes_on_the_results": {"notes": ["The conductivity isn't settled, since in displacements as large as thermal motion's at 600 K the cubic forces are 32.1% of the harmonic ones, and we trust force constants of the lattice at rest only up to 30%. The fitted force constants give no imaginary phonon.", "Its phonons' widths are on average 9.2% of their frequencies, where we trust this perturbation theory only up to 8%. Without four-phonon scattering, whose calculated rates are unsure once they are so high, the mean width would be 6.0%. The solution itself came to 1.82 W/(m K), as a mean over directions. That and the figures below may be far off, and count as no values. In our tests, crystals that were too anharmonic mostly came out at 0.4 to 0.9 times their measured conductivities, but CuI at 4 times. The force constants were fitted to the forces in 178 randomly displaced supercells, without the long-range forces of Born charges, which need a gap.", "By direction, the solution came to 1.91 W/(m K) along a, 1.92 along b and 1.72 along c, and its principal values are 1.64, 1.91 and 1.92. The lowest lies 2° from the normal to a and b.", "In r²SCAN+rVV10 the crystal has no gap, or one of under 0.1 eV. Heat that electrons carry, which is most of a good metal's, is left out, and so is their scattering of phonons. In our test, InAs, InSb and black phosphorus, whose calculated gaps are under 0.1 eV, came within 13% of their measured conductivities. Cu, TiC and θ-TaN came within 15% of the lattice's part in published calculations that have that scattering, but W was 4 times as high. Al was about 2 to 3.5 times as high as published even without it. TiN, HfN, TaC and NbC, which were checked for their high values, were 4 to 9 times as high as published lattice parts.", "The heat capacity is 1.61 MJ/(m³ K). In displacements as large as classical thermal motion's, the cubic forces are 32% of the harmonic ones. The strongest bonds set that figure, which says little of a loosely held atom. Over all the modes, most of which carry little heat, the phonons' widths are on average 9.2% of their frequencies, and would be 6.0% without four-phonon scattering. Four-phonon collisions make 29% of the scattering of those that carry the heat.", "Half of the heat is carried by phonons below 26 cm⁻¹, and nine tenths below 68, in a spectrum that reaches 231. Half is carried by free paths of over 53 nm, in modes that hold 0.45% of the heat capacity. Half is carried by phonons that are faster than 1.9 km/s, and half by those that live longer than 26 ps. These medians follow whichever modes still carry the heat, so more scattering can raise them.", "By frequency, in steps of 10 cm⁻¹ from zero, the shares of the heat are 9, 24, 30, 17, 6, 3, 3, 3 and 3%, with 4% above 90. By branch, counted from the lowest at each wavevector, the first 6 carry 31, 32, 21, 1, 1 and 2%, and the other 18 together 12%.", "These are the 8 modes with the largest shares of the heat on this mesh of 1,458 wavevectors, each with its number of equivalent wavevectors, its frequency, speed and lifetime, and their joint share: branch 3 at q = (0, 1/9, 0), ×2, 18 cm⁻¹, 4.0 km/s, 70 ps, 2.8%; branch 3 at q = (1/9, 0, 0), ×2, 22 cm⁻¹, 4.0 km/s, 51 ps, 2.7%; branch 3 at q = (1/9, 1/9, −1/9), ×4, 27 cm⁻¹, 3.7 km/s, 32 ps, 2.3%; branch 3 at q = (1/9, 0, −1/9), ×2, 22 cm⁻¹, 4.0 km/s, 45 ps, 2.3%; branch 3 at q = (0, 0, 1/9), ×2, 23 cm⁻¹, 3.5 km/s, 56 ps, 2.3%; branch 3 at q = (1/9, 1/9, 0), ×4, 27 cm⁻¹, 3.7 km/s, 31 ps, 2.2%; branch 2 at q = (0, 1/9, 0), ×2, 10 cm⁻¹, 2.1 km/s, 180 ps, 2.1%; branch 1 at q = (1/9, 1/9, 0), ×4, 12 cm⁻¹, 2.1 km/s, 93 ps, 2.1%. The modes nearest Γ also stand for the longer waves that the mesh misses, so their shares, and those of the lowest frequencies, depend on the mesh. The four-phonon rates are sampled at random, so the lifetime and share of a mode that is scattered mostly that way can be far off.", "It would be 41% higher without four-phonon scattering, the same with one isotope of each element, and the same by relaxation times, which treat every collision as resisting the flow. Tunnelling between modes gives 9% of it, or 0.16 W/(m K), which is left out of the shares of the heat above. Our own correction for the longest sound waves, which phono3py's mesh samples poorly, gives 14% of the conductivity. In grains of 100 nm, whose walls scatter every phonon, it is 1.17 W/(m K), or 64% as much. Of the heat in those grains, tunnelling aside, half is carried below 33 cm⁻¹ and nine tenths below 84, and the lowest three branches carry 74%. With the bulk crystal's tunnelling, the conductivity within such a grain is 1.25 W/(m K) along a, 1.28 along b and 1.08 along c. Tunnelling isn't calculated again for the mean values without four-phonon scattering, with one isotope of each element and in grains, but is held at 0.16 W/(m K).", "By the fitted force constants, the lowest optical mode at Γ is 44 cm⁻¹, moving the atoms mostly along a, with 32% of its kinetic energy on Cu, 28% on Se (22% on Se2), 27% on Cd and 11% on Te; and the lowest mode of the waves that double the cell, at q = (1, 0, 1/2), is 35 cm⁻¹, moving the atoms mostly along a, with 36% of its kinetic energy on Cd, 30% on Te, 20% on Sn and 13% on Se (12% on Se1). Under 40 cm⁻¹ the fit can be off by tens of cm⁻¹, and can hide a weak instability.", "At 600 K its phonons are strongly damped. Heat then also shifts their frequencies, which is left out, and can change the value by a third or more.", "A separate calculation of its harmonic spectrum, by frozen waves, found no imaginary mode at its own wavevectors."]}, "run_times": {"this_property": ["Drawing of randomly displaced supercells: 1 s on 4 vCPUs (AMD EPYC).", "r²SCAN+rVV10 single point, 182 runs: from 20 s (24 atoms, 32 k-points) to 1.7 min (40 atoms, 60 k-points) on 16 vCPUs, summing to 2.0 h.", "phono3py and FourPhonon, phonon Boltzmann transport with three-phonon scattering and randomly sampled four-phonon processes, after a fit of force constants to given forces (8 atoms, 1,458 three-phonon q-points): 5.7 min on 16 vCPUs (AMD EPYC).", "Together these used 34 vCPU-hours."]}}